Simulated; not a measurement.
{"formula": "Ti2Se3S", "space_group": "Pm", "property": "plasma frequency and Fermi velocity", "method": {"name": "r²SCAN+rVV10", "program": "The DFT code and BoltzTraP2 26.3.1", "known_error": "In our tests on 28 metals, its plasma frequencies missed the measured ones by 13% in the median and were mostly too high, most of all in the magnets Fe and FeSn, at 1.7 and 2.6 times the measured."}, "notes": ["BoltzTraP2 interpolated the bands from 1159 irreducible k-points. The sums over the Fermi surface are at 300 K, without spin–orbit coupling. The plasma frequency is Drude's, unscreened. All electrons are taken to have one mean free path λ, which isn't calculated. Correlations that make electrons heavier are left out."], "caution": "Some of these results are doubtful; see the notes after them.", "structure": {"cell": {"a": 6.078, "b": 3.509, "c": 6.026, "beta": 89.93}, "sites": [["Ti", "1a", 0, 0, 0], ["Ti", "1b", 0.4925, 0.5, 0.0045], ["Se", "1a", 0.329, 0, 0.2631], ["Se", "1a", 0.6628, 0, 0.7517], ["Se", "1b", 0.8287, 0.5, 0.2585], ["S", "1b", 0.1629, 0.5, 0.7797]], "relaxed_in": "r²SCAN+rVV10", "starting_structure": "a calculated one from the Open Quantum Materials Database"}, "values": {"plasma_frequency_eV": 1.24, "rms_fermi_velocity_1e5_m_per_s": 3.22, "resistivity_times_mean_free_path_1e-16_ohm_m2": 119, "lowest_plasma_frequency_eV": 0.47, "highest_plasma_frequency_eV": 1.48, "resistivity_times_mean_free_path_along_best_axis_1e-16_ohm_m2": 83.6, "resistivity_times_mean_free_path_along_worst_axis_1e-16_ohm_m2": 431}, "ground_state": {"method": "r²SCAN+rVV10", "program": "dft", "energy_above_hull_meV_per_atom": 1, "magnetic_order": "none"}, "notes_on_the_results": {"notes": ["The plasma frequency is 0.47 eV at 2° from the normal to the ab plane and 1.48 across that direction, with a root mean square of 1.24. On their own k-mesh, these sums have 0.12 states per eV and atom at the Fermi level.", "The resistivity times λ is 83.6 × 10⁻¹⁶ Ω m² at 3° from a, 91.0 along b and 431 at 3° from the normal to the ab plane, with a harmonic mean of 119.", "In this method it has few carriers, whose number rests on a slight overlap of the bands, so these figures are only rough."]}, "run_times": {"this_property": ["r²SCAN+rVV10 single point with band energies, 5 runs (6 atoms, 350 k-points): from 9 s (bands at 168 k-points) to 22 s (bands at 1,159 k-points) on 16 vCPUs (AMD EPYC), summing to 66 s.", "BoltzTraP2, band interpolation and Boltzmann transport, 3 runs (6 atoms, 6 bands): from 5 s (168 irreducible k-points) to 8 s (1,159 irreducible k-points) on 4 vCPUs (AMD EPYC), summing to 18 s.", "Together these used 19 vCPU-minutes."]}}